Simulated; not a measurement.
{"material": "amorphous SiO₂/largely crystalline HfO₂ with an oxide layer of 75% Ti and 25% Ga", "family": "dipole layers between amorphous silica and largely crystalline hafnia", "design": {"dopant": "Ga", "codopant": "Ti", "share": 75}, "added_cations_1e14_per_cm2": {"Ga": 1.81, "Ti": 5.44}, "method": "Learned potentials made this structure. NEP89 quenched the two films, and PET-MAD relaxed them, and then, with every mass set to 25 u, melted the middle of the stack at 5000 K, held it at 3200 K for 4.5 ps, cooled it to 1400 K in 9 ps and then to 100 K, and relaxed it. r²SCAN at 500 eV (PAW, Γ point, dipole correction) then relaxed it for up to 12 steps, towards 0.12 eV/Å. Atoms tagged 0 stayed where the potentials put them, and those tagged 2 moved as one body. The undoped stacks' and crystalline oxides' values were calculated beforehand in the DFT code, with the same PAW files. A threshold shift is the vacuum step of a blank, which is the same stack with a layer of HfO₂, less this stack's.", "check_against_measurements": "This method missed its check: for six elements, differences between mean shifts were 0.32 V off, where 0.25 was allowed and predicting no change gives 0.44. That supports a large change's direction, and not its size. The other quantities are unchecked. No measured shift was compared for Ga. Measured with Ti alone, in other stacks: about +0.25 V for 1 nm of its oxide (Maeng et al., Applied Physics Letters 96, 082905, 2010).", "limits": "There is no silicon channel, gate metal or fixed charge, and the layer was put at the interface by hand. The potentials have no explicit long-range electrostatics. PET-MAD's energies favour large dipoles more than r²SCAN's do, so it probably exaggerates differences between layers. The slab's free faces can set its gap. The melt's height is fixed by an assumed volume for each oxide, which the added thickness mostly repeats.", "note": "This is one small glass. Its step scatters from glass to glass by 0.6 to 1.2 V, depending on the layer, so only the mean of many is a prediction. A state's shares are as the DFT code divides it among the atoms, and another division would give other shares.", "zero_of_the_shifts": "The blank only adds HfO₂ to HfO₂, which should shift nothing, yet its vacuum step lies 0.26 ± 0.05 V from that of the stack with no layer, for an unknown cause. So the zero of these shifts is unsure by about that much, and those from the blank were mostly more negative than the measured ones.", "threshold_shift_of_all_cells_V": {"mean": 0.003, "standard_error": 0.065, "cells": 126, "mean_from_the_stack_with_no_layer": 0.259}, "r2SCAN": {"vacuum_step_hafnia_less_silica_eV": -2.144, "slab_gap_eV": 3.201, "highest_filled_state_shares": {"Si": 0.03, "O": 0.95, "Hf": 0.0, "Ti": 0.0, "Ga": 0.01}, "lowest_empty_state_shares": {"Si": 0.01, "O": 0.21, "Hf": 0.01, "Ti": 0.74, "Ga": 0.04}, "threshold_shift_V": 0.211, "largest_force_left_eV_per_angstrom": 0.09, "dopants": {"Ga": {"effective_coordination_number": 4.3, "oxygen_bond_angstrom": 1.89, "share_of_its_oxygens_on_Si": 0.44, "share_of_its_oxygens_on_Hf": 0.56}, "Ti": {"effective_coordination_number": 4.22, "oxygen_bond_angstrom": 1.872, "share_of_its_oxygens_on_Si": 0.24, "share_of_its_oxygens_on_Hf": 0.68}}, "Si_O_Si_bridges": 43, "oxygens_on_one_Si": 10, "O_O_bonds": 0}, "structure_from_the_learned_potentials": {"cell_angstrom": [10.5, 10.5, 29.0], "elements": "Si O O O O Si Si O O O Si O Si O O Si Si O Si Si O O O O O O O Si O O Si O O O O O O O Si O Si Si O O Si O Si O O O O Si O O O O Si O O O Si O O Si O O Si O O Si Si Si O Hf Hf O O O O O O O O Hf O Hf O O O O O Hf O Hf O Hf O O O O O Hf Hf O O Hf Hf O O O O O Hf Hf O O O O Hf Hf O O O O Hf Hf O O O O Hf Hf O O Hf Hf O Hf Hf O O O Hf O Ti Ti O Ti O O O Ti Ti O O O O O O Ga Ga O Ti O O O O", "tags": "00000101101101110010101010110010110000110110010101101101111000011010010022122212111111222121212112212111221211122211112212211211122222211221221111111111111111111111111", "positions_angstrom": [[2.89, 8.423, 5.856], [7.888, 6.806, 6.204], [8.286, 2.009, 7.182], [9.665, 8.575, 5.708], [4.387, 8.602, 5.28], [7.299, 1.693, 13.585], [6.776, 9.222, 8.737], [4.18, 3.451, 9.759], [0.418, 4.562, 12.782], [8.072, 8.752, 7.873], [0.392, 9.585, 12.399], [0.276, 5.525, 10.251], [1.938, 3.24, 6.923], [7.289, 10.477, 9.633], [8.498, 6.393, 13.434], [9.148, 5.584, 10.027], [1.843, 8.073, 8.397], [3.144, 2.26, 6.443], [8.429, 7.519, 12.267], [1.388, 6.0, 6.398], [6.095, 2.064, 10.593], [4.971, 0.527, 5.691], [1.853, 8.826, 12.409], [1.742, 9.541, 5.498], [8.493, 4.394, 10.884], [8.966, 5.626, 8.392], [8.671, 6.972, 10.752], [8.246, 5.912, 14.979], [0.643, 9.047, 7.856], [0.4, 2.81, 6.619], [0.449, 1.229, 10.206], [2.182, 4.626, 6.16], [4.254, 7.816, 11.684], [8.438, 7.142, 16.008], [7.006, 9.18, 5.446], [5.868, 2.868, 6.135], [1.496, 6.551, 7.929], [10.315, 5.756, 6.1], [2.65, 7.805, 11.465], [6.126, 8.153, 9.784], [8.16, 8.385, 6.279], [6.615, 0.608, 10.973], [7.586, 0.825, 12.227], [10.125, 0.452, 6.228], [8.85, 5.644, 6.769], [2.088, 1.522, 10.105], [0.329, 9.528, 6.318], [2.221, 8.138, 9.94], [4.987, 1.571, 8.194], [10.303, 2.325, 11.135], [2.17, 6.339, 11.922], [9.874, 1.693, 7.2], [0.256, 10.287, 10.934], [5.421, 10.098, 11.41], [2.157, 7.042, 5.42], [6.896, 8.105, 12.302], [5.669, 8.492, 11.312], [2.22, 3.903, 11.195], [9.599, 8.608, 12.563], [5.635, 9.435, 7.61], [4.702, 1.822, 6.602], [6.578, 3.609, 8.496], [3.113, 8.473, 7.473], [1.214, 5.134, 11.476], [0.565, 0.0, 13.71], [1.97, 3.516, 8.508], [2.63, 3.04, 9.893], [10.328, 1.296, 8.685], [8.047, 4.34, 6.305], [5.492, 2.695, 9.263], [7.188, 3.207, 7.027], [5.518, 9.542, 5.997], [3.476, 2.17, 21.892], [10.476, 0.699, 23.285], [1.424, 7.949, 17.948], [6.972, 2.169, 21.896], [5.221, 4.657, 23.662], [5.227, 7.098, 23.713], [5.224, 8.716, 20.015], [5.228, 9.906, 23.658], [6.953, 6.082, 17.965], [3.526, 8.548, 18.148], [8.722, 8.799, 20.13], [3.609, 9.995, 19.618], [6.943, 0.56, 14.733], [0.102, 5.13, 19.525], [10.473, 4.697, 21.705], [10.47, 7.42, 21.9], [10.481, 9.948, 21.701], [1.728, 3.66, 20.052], [1.729, 9.903, 23.656], [5.414, 7.4, 18.27], [3.473, 4.698, 21.706], [3.559, 5.003, 19.557], [10.474, 2.172, 21.899], [7.017, 4.842, 19.584], [0.312, 1.179, 19.193], [3.474, 7.418, 21.902], [8.722, 4.657, 23.66], [8.773, 6.048, 19.648], [6.978, 7.416, 21.893], [1.71, 2.374, 18.361], [8.653, 7.346, 17.974], [5.292, 2.888, 16.328], [1.728, 1.845, 23.708], [3.477, 0.699, 23.283], [5.102, 2.28, 18.278], [8.72, 7.101, 23.72], [7.066, 8.655, 18.148], [5.989, 0.493, 17.504], [8.858, 3.607, 20.09], [3.48, 9.943, 21.701], [6.974, 5.95, 23.289], [8.722, 3.287, 22.187], [8.489, 0.652, 19.43], [1.551, 4.329, 15.747], [3.309, 3.649, 17.955], [1.926, 6.252, 19.423], [6.973, 0.701, 23.287], [8.724, 8.537, 22.184], [5.278, 0.788, 19.863], [1.722, 4.653, 23.661], [8.728, 9.91, 23.652], [5.286, 6.097, 19.9], [8.914, 2.333, 18.492], [1.724, 8.534, 22.184], [5.288, 8.459, 16.191], [2.924, 2.209, 14.066], [1.604, 9.13, 19.843], [5.222, 1.85, 23.715], [5.223, 3.289, 22.187], [5.227, 8.535, 22.186], [1.718, 7.095, 23.714], [6.975, 9.946, 21.704], [10.469, 5.949, 23.29], [6.866, 10.05, 19.573], [0.006, 3.702, 18.004], [1.725, 3.287, 22.185], [3.471, 5.948, 23.292], [0.039, 6.474, 17.88], [8.722, 1.85, 23.714], [6.975, 4.694, 21.705], [1.833, 0.709, 15.038], [5.104, 3.543, 19.976], [1.894, 3.626, 13.991], [10.181, 9.973, 19.667], [4.186, 5.875, 17.659], [3.064, 5.281, 16.277], [9.359, 4.795, 15.404], [6.788, 5.157, 15.039], [3.24, 1.069, 18.458], [10.206, 3.292, 15.877], [5.695, 10.321, 15.845], [3.926, 0.003, 15.323], [8.959, 2.188, 16.526], [1.181, 1.777, 16.567], [5.982, 2.679, 13.575], [8.54, 2.727, 13.645], [10.157, 9.003, 18.08], [9.375, 3.436, 12.186], [3.433, 8.72, 16.118], [7.025, 3.126, 18.416], [5.53, 3.854, 14.873], [2.444, 7.011, 16.202], [0.508, 2.535, 14.351], [1.753, 9.464, 16.348], [3.852, 4.804, 14.708]]}, "structure_after_r2SCAN": {"cell_angstrom": [10.5, 10.5, 29.0], "elements": "Si O O O O Si Si O O O Si O Si O O Si Si O Si Si O O O O O O O Si O O Si O O O O O O O Si O Si Si O O Si O Si O O O O Si O O O O Si O O O Si O O Si O O Si O O Si Si Si O Hf Hf O O O O O O O O Hf O Hf O O O O O Hf O Hf O Hf O O O O O Hf Hf O O Hf Hf O O O O O Hf Hf O O O O Hf Hf O O O O Hf Hf O O O O Hf Hf O O Hf Hf O Hf Hf O O O Hf O Ti Ti O Ti O O O Ti Ti O O O O O O Ga Ga O Ti O O O O", "tags": "00000101101101110010101010110010110000110110010101101101111000011010010022122212111111222121212112212111221211122211112212211211122222211221221111111111111111111111111", "positions_angstrom": [[2.89, 8.423, 5.856], [7.888, 6.806, 6.204], [8.286, 2.009, 7.182], [9.665, 8.575, 5.708], [4.387, 8.602, 5.28], [7.214, 1.798, 13.563], [6.776, 9.222, 8.737], [4.166, 3.429, 9.802], [0.327, 4.707, 12.679], [8.072, 8.752, 7.873], [0.333, 9.573, 12.312], [0.254, 5.658, 10.193], [1.938, 3.24, 6.923], [7.311, 10.459, 9.658], [8.352, 6.363, 13.258], [9.119, 5.62, 10.001], [1.843, 8.073, 8.397], [3.144, 2.26, 6.443], [8.357, 7.551, 12.17], [1.388, 6.0, 6.398], [6.14, 2.1, 10.568], [4.971, 0.527, 5.691], [1.791, 8.812, 12.415], [1.742, 9.541, 5.498], [8.518, 4.396, 10.844], [8.966, 5.626, 8.392], [8.565, 7.001, 10.66], [7.971, 6.016, 14.798], [0.643, 9.047, 7.856], [0.4, 2.81, 6.619], [0.438, 1.207, 10.191], [2.182, 4.626, 6.16], [4.232, 7.899, 11.718], [8.082, 7.335, 15.723], [7.006, 9.18, 5.446], [5.868, 2.868, 6.135], [1.496, 6.551, 7.929], [10.315, 5.756, 6.1], [2.64, 7.84, 11.462], [6.068, 8.186, 9.78], [8.16, 8.385, 6.279], [6.638, 0.648, 10.968], [7.591, 0.914, 12.238], [10.125, 0.452, 6.228], [8.85, 5.644, 6.769], [2.076, 1.524, 10.128], [0.329, 9.528, 6.318], [2.234, 8.159, 9.936], [4.987, 1.571, 8.194], [10.273, 2.263, 11.154], [2.213, 6.343, 11.871], [9.874, 1.693, 7.2], [0.248, 10.228, 10.829], [5.405, 10.182, 11.402], [2.157, 7.042, 5.42], [6.872, 8.217, 12.271], [5.632, 8.573, 11.296], [2.14, 3.927, 11.173], [9.566, 8.576, 12.492], [5.635, 9.435, 7.61], [4.702, 1.822, 6.602], [6.578, 3.609, 8.496], [3.113, 8.473, 7.473], [1.183, 5.218, 11.392], [0.436, 0.1, 13.533], [1.97, 3.516, 8.508], [2.609, 3.038, 9.897], [10.328, 1.296, 8.685], [8.047, 4.34, 6.305], [5.484, 2.703, 9.256], [7.188, 3.207, 7.027], [5.518, 9.542, 5.997], [3.099, 2.614, 21.628], [10.098, 1.144, 23.021], [1.064, 8.301, 17.712], [6.594, 2.614, 21.632], [4.843, 5.101, 23.398], [4.849, 7.543, 23.449], [4.875, 9.114, 19.752], [4.85, 10.351, 23.394], [6.578, 6.42, 17.704], [3.179, 8.887, 17.908], [8.336, 9.226, 19.884], [3.242, 10.37, 19.345], [6.776, 0.687, 14.688], [-0.269, 5.493, 19.243], [10.095, 5.142, 21.441], [10.093, 7.865, 21.636], [10.103, 10.393, 21.437], [1.376, 4.053, 19.783], [1.351, 10.348, 23.392], [5.065, 7.753, 18.037], [3.096, 5.143, 21.442], [3.189, 5.388, 19.296], [10.096, 2.617, 21.635], [6.646, 5.211, 19.317], [-0.036, 1.562, 18.961], [3.096, 7.863, 21.638], [8.344, 5.102, 23.396], [8.406, 6.436, 19.356], [6.6, 7.861, 21.629], [1.315, 2.766, 18.07], [8.3, 7.667, 17.66], [4.97, 3.12, 16.083], [1.35, 2.29, 23.444], [3.099, 1.144, 23.019], [4.723, 2.621, 18.063], [8.342, 7.546, 23.456], [6.738, 9.0, 17.874], [5.578, 0.761, 17.319], [8.466, 4.014, 19.834], [3.102, 10.388, 21.437], [6.597, 6.395, 23.025], [8.345, 3.732, 21.923], [8.132, 1.037, 19.154], [1.274, 4.505, 15.526], [2.953, 4.011, 17.676], [1.558, 6.632, 19.169], [6.595, 1.146, 23.023], [8.346, 8.981, 21.92], [4.917, 1.181, 19.628], [1.344, 5.098, 23.397], [8.35, 10.354, 23.388], [4.917, 6.48, 19.671], [8.545, 2.718, 18.235], [1.346, 8.979, 21.92], [4.954, 8.634, 15.972], [2.872, 2.425, 14.013], [1.243, 9.517, 19.59], [4.844, 2.295, 23.451], [4.845, 3.734, 21.923], [4.849, 8.98, 21.922], [1.34, 7.54, 23.45], [6.597, 10.391, 21.44], [10.092, 6.394, 23.026], [6.512, 10.423, 19.296], [-0.372, 4.033, 17.772], [1.347, 3.732, 21.921], [3.093, 6.393, 23.028], [-0.308, 6.819, 17.602], [8.344, 2.294, 23.45], [6.597, 5.139, 21.441], [1.61, 0.944, 14.849], [4.73, 3.934, 19.713], [1.832, 3.826, 13.845], [9.812, 10.364, 19.404], [3.835, 6.222, 17.429], [2.735, 5.542, 16.053], [9.06, 4.936, 15.316], [6.495, 5.282, 14.82], [2.859, 1.452, 18.212], [9.82, 3.307, 15.439], [5.414, 10.49, 15.696], [3.662, 0.174, 15.116], [8.621, 2.316, 16.303], [0.787, 2.01, 16.328], [5.928, 2.796, 13.425], [8.514, 2.811, 13.684], [9.795, 9.343, 17.839], [9.392, 3.451, 12.143], [3.1, 8.925, 15.855], [6.653, 3.483, 18.15], [5.231, 4.004, 14.6], [2.096, 7.272, 15.941], [0.433, 2.632, 14.034], [1.439, 9.738, 16.134], [3.547, 5.029, 14.485]]}, "run_times": ["melt and quench of 2 cells with the learned potential PET-MAD, 64 runs (167 atoms): 2,525 to 5,817 s each on 4 vCPUs (AMD EPYC, Intel Xeon).", "r²SCAN relaxation, 128 runs (167 atoms): 104 to 1,191 s each on 16 vCPUs (AMD EPYC, Intel Xeon).", "HSE06 single point, 4 runs (167 atoms): 773 to 1,158 s each on 16 vCPUs (Intel Xeon)."]}